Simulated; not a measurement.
{"step": "TiCp(NH)Cl* + H* → TiCp(NH)* + HCl*", "abbreviations": {"Cp": "cyclopentadienyl, C5H5"}, "face": "TiN(100)", "about": "Part of a network of reactions for the thermal atomic layer deposition of TiN on itself. The slab was cut from the crystal at rev-vdW-DF2's lattice (a = 4.230 Å), and is 6.4 Å thick, with its lowest 50% of atoms held and N and Ti outermost. In rev-vdW-DF2 it had the lowest surface energy of 6 endings with the film's own formula, of 6 low-index faces that aren't polar, each in its smallest cell. In rev-vdW-DF2's tests of this slab with Cl, CO and an adatom, a finer k-mesh than the energies' moved an energy of adsorption by up to 0.03 eV (1.4%), a wider cell (where the site was the same) by 0.010 eV (0.5%), and more held layers by 0.12 eV (6.2%), where the percentages are of those energies' mean size. Its low work function can bring the program's warning of density in the vacuum, but 7.5 Å more vacuum moved the energies of NH₃, NH₂ and Br by under 0.001 eV (0.1% of their binding). Vibrations are taken on a rigid slab, so by the reduced mass the stretch of a bond to one of its N, other than H's, can be a quarter or more too low.", "method": "Plane-wave PAW DFT in our DFT code. rev-vdW-DF2 made the structures and vibrations, from starts that learned potentials proposed, and r²SCAN+rVV10, optB88-vdW and RPBE are single points on those structures. optB88-vdW is close kin to rev-vdW-DF2, so their agreement shows little, and RPBE has no dispersion, so it binds large fragments too weakly. A star marks what is adsorbed. Each fragment is alone in its cell on a clean face, where a film that grows is crowded and rough. Energies are electronic, with no zero-point energy unless they say so. The slab is Ti48N48, with its lowest 48 atoms held, in a cell of 1.07 nm² by 25 Å, with a dipole correction. Its k-mesh is 2×2 shifted for structures and 3×3 for energies, which are extrapolated from a Gaussian smearing of 0.2 eV. Each energy had a search for lower electronic states. rev-vdW-DF2's also tested for a magnet, and the other methods have spin only where it found one. Reactants and products are each at their lowest found, and apart, from runs that aren't among those timed here.", "search": "The learned potential PET-MAD began 36 scans and 80 guesses with the bonds half made, and refined the lowest.", "known_errors": ["Against 9 binding energies of H, O and small molecules on Ru, Rh and Ir, derived from measurements, the mean absolute error was 0.33 eV (29% of the mean size) in rev-vdW-DF2, 0.49 (43%) in r²SCAN+rVV10, 0.33 (29%) in optB88-vdW and 0.29 (25%) in RPBE. In rev-vdW-DF2, all of them were too strong. RPBE's error is mostly that of NH₃ and two alkanes, which it binds too weakly or not at all. In rev-vdW-DF2, 7 differences between them of over 0.2 eV (0.61 on average) were 25% off, and 100% had the right sign. So rev-vdW-DF2 missed our pass mark (0.2 eV and 25%, with differences under 50% off and 85% right in sign). Trends between faces are barely tested. No measured case had a halogen, a precursor or a large ligand, or was on Mo or a compound.", "In all 26 whole reactions that were checked against tabulated enthalpies (of metal halides, carbonyls and RuO₄), all four methods put the way from the gaseous precursor to the film too far uphill, by a mean 1.6 to 1.9 eV a molecule (47% to 57% of the mean size). Their spread doesn't show this error, and how it's shared among the steps is unknown.", "A random 162 steps were searched again on PET-MAD alone, about three times as hard and from another seed. In rev-vdW-DF2 its top was over 0.1 eV lower (about 14% of a typical barrier) in 24, and that much higher in 11. Only 10 of the lower ones were converged saddles that lead to the products, and those were at most 0.5 eV lower.", "As a test of the program alone, VASP made r²SCAN+rVV10 single points on the same structures for 1099 steps of smaller fragments without spin. Its barriers differed from our DFT code's by a mean 0.004 eV (0.6% of their mean size), and by at most 0.03."], "outcome": "Its barrier is unknown, which doesn't show that the step is slow. The search with the potential found no path from these reactants to these products.", "notes": ["HCl* has no energy, as it relaxed to Cl* + H*."], "run_times": ["a search for a fragment's poses with the learned potential PET-MAD (110 atoms): 763 s on 16 vCPUs (AMD EPYC).", "a search for a step's saddles with the learned potential PET-MAD (111 atoms): 1,247 s on 16 vCPUs (Intel Xeon)."]}